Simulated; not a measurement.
{"formula": "La2Rh5Zn2In", "space_group": "P4/mbm", "property": "Bader charges", "method": {"name": "r²SCAN, with Bader's analysis of the density", "program": "our DFT code", "known_error": "In our tests on over 100 crystals, our DFT code's and VASP's mean charges of an element differed by 0.01 e in the median, and by about 0.3 e at most, in perchlorates, where our DFT code's match a calculation with all the electrons."}, "notes": ["A Bader charge is not an oxidation state: in a salt it's usually smaller, and in an alloy it also counts how the atoms share the space.", "Our own script averages the atoms' charges, and gives any maximum of the density on a bond between two like atoms of a non-metal or metalloid to those atoms.", "Electrons between the atoms, as in an electride, count as an atom's unless the density has a maximum there."], "structure": {"cell": {"a": 9.818, "c": 3.695}, "sites": [["La", "4g", 0.1767, 0.6767, 0], ["Rh", "2c", 0, 0.5, 0.5], ["Rh", "8j", 0.0672, 0.2092, 0.5], ["Zn", "4g", 0.379, 0.879, 0], ["In", "2a", 0, 0, 0]], "relaxed_in": "r²SCAN", "starting_structure": "a calculated one from the Alexandria database"}, "values": {"mean_charges_e": {"La": 1.47, "Rh": -0.73, "Zn": 0.13, "In": 0.44}, "mean_basin_volumes_Å3": {"La": 19.4, "Rh": 19.6, "Zn": 11.7, "In": 17.9}}, "ground_state": {"method": "r²SCAN", "program": "our DFT code", "energy_above_hull_meV_per_atom": 52, "magnetic_order": "none"}, "run_times": {"this_property": ["Our DFT code, r²SCAN single point with Bader charges (20 atoms, 252 k-points): 28 s on 16 vCPUs (Intel Xeon)."]}}